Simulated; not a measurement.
{"formula": "YNiAl2", "space_group": "Cmcm", "property": "relaxed structure and ground state", "method": {"name": "r²SCANh", "program": "dft", "in_general": "The crystal is relaxed with density functional theory in a plane-wave PAW code, using r²SCANh, a hybrid of r²SCAN with a tenth of exact exchange, with spin. DFT starts from a learned potential's guess (PET-MAD or PET-OMat) where that lies near the starting structure, and from the starting structure too where the guess goes far. A few collinear magnetic orders are tried wherever a moment survives, and the relaxation keeps the starting symmetry unless such an order lowers it. All this is at 0 K, for perfectly ordered crystals, without zero-point energy, spin–orbit coupling, a Hubbard U or long-range dispersion forces. Here r²SCAN relaxes each crystal first and searches its magnetic orders. r²SCANh then relaxes it again on a coarser k-mesh, and its energy is corrected to the usual mesh by the change that r²SCAN shows between the two. That leaves an error of about 2 meV per atom in an insulator, and up to 20 in a metal. Where both functionals give a crystal no moments and a gap of over 0.15 eV, and r²SCAN shows that the coarser mesh displaces its structure, that is corrected in the same way.", "caveats": ["Elemental Ni's magnetic order and energy are in doubt, since its d orbitals have several states. In our tests in HSE06, a ferromagnet of lower symmetry lay 0.05 eV per atom below the cubic one that was compared."]}, "notes": ["r²SCANh began from r²SCAN's result, and ran on a coarser k-mesh. Its energy is corrected to the usual mesh by the change that r²SCAN shows between the two, which in a metal leaves it uncertain by 5 to 20 meV per atom.", "Elemental Ni's magnetic order and energy are in doubt, since its d orbitals have several states. In our tests in HSE06, a ferromagnet of lower symmetry lay 0.05 eV per atom below the cubic one that was compared."], "values": {"volume_Å3_per_atom": 17.66, "density_g_per_cm3": 4.74, "formation_energy_eV_per_atom": -0.705, "band_gap_eV": 0.0, "magnetic_order": "none"}, "structure": {"cell": {"a": 4.017, "b": 10.317, "c": 6.817}, "sites": [["Y", "4c", 0, 0.0597, 0.25], ["Ni", "4c", 0, 0.7833, 0.25], ["Al", "8f", 0, 0.3384, 0.0561]], "relaxed_in": "r²SCANh", "starting_structure": "a calculated one from the Materials Project", "before_relaxation": {"space_group": "Cmcm", "cell": {"a": 4.018, "b": 10.292, "c": 6.85}, "sites": [["Y", "4c", 0, 0.0592, 0.25], ["Ni", "4c", 0, 0.7838, 0.25], ["Al", "8f", 0, 0.3381, 0.0557]]}}, "notes_on_the_results": {"notes": ["Relaxed YNiAl₂: space group Cmcm, 8 atoms in the primitive cell, 17.66 Å³ per atom, 4.74 g/cm³", "Neighbours: Y has 3 Ni (1 at 2.85 and 2 at 3.06 Å), 10 Al (4 at 3.08, 2 at 3.16 and 4 at 3.32 Å) and 2 Y at 3.62 Å. Ni has 6 Al (2 at 2.44 and 4 at 2.47 Å) and 3 Y (1 at 2.85 and 2 at 3.06 Å). Al has 3 Ni (1 at 2.44 and 2 at 2.47 Å), 3 Al (1 at 2.64 and 2 at 2.82 Å) and 5 Y (2 at 3.08, 1 at 3.16 and 2 at 3.32 Å).", "Formation energy: −0.705 eV per atom, from hcp Y (space group P6_3/mmc, ferromagnetic in the lowest state that our search found in r²SCANh, unlike the real metal; the moments lower it by about 75 meV per atom), ferromagnetic fcc Ni (space group Fm-3m) and fcc Al (space group Fm-3m).", "Magnetism: no moments. No lower state with moments came from a search in r²SCAN, or from a start with high spins in r²SCANh.", "r²SCAN had relaxed the crystal to 17.73 Å³ per atom.", "Band gap (r²SCANh): none, so it is a metal."]}, "run_times": {"this_calculation": ["r²SCAN single point, 12 runs: from 5 s (8 atoms, 96 k-points) to 55 s (16 atoms, 150 k-points, spin-polarised, light settings) on 4 vCPUs, summing to 3.2 min.", "r²SCAN single point, 3 runs (spin-polarised, light settings): from 7 s (8 atoms, 240 k-points) to 18 s (16 atoms, 150 k-points) on 16 vCPUs, summing to 32 s.", "r²SCAN relaxation (8 atoms, 300 k-points, 5 steps): 11 s on 4 vCPUs (AMD EPYC 9R45).", "r²SCANh single point, 3 runs (8 atoms, 96 k-points): from 69 s to 2.8 min (spin-polarised) on 16 vCPUs, summing to 6.0 min.", "r²SCANh relaxation (8 atoms, 96 k-points, 5 steps): 7.4 min on 16 vCPUs (Intel Xeon).", "Together these used 3.9 vCPU-hours."]}}